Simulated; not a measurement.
{"formula": "LaInS3", "space_group": "Pnma", "property": "lattice thermal conductivity", "of": {"temperature_K": 600}, "method": {"name": "the phonons' Boltzmann equation with three-phonon, four-phonon and isotope scattering, and wave-like tunnelling between branches, on forces from r²SCAN", "program": "The DFT code, phono3py 4.13 and FourPhonon 1.3, with our own scripts for the force constants", "known_error": "In our test of r²SCAN near 300 K on 7 crystals with such strongly damped phonons, it was typically a factor of 1.4 from the measured value, and mostly too low."}, "notes": ["The crystal is taken as perfectly ordered, and any mixing of its elements on one kind of site, as in a solid solution, would usually lower the conductivity, and greatly if their masses differ widely.", "The conductivity is a mean over directions, for the perfect lattice as it is at 0 K, whether or not that survives to this temperature.", "The force constants were fitted to the forces in 70 randomly displaced supercells, with Born charges found by perturbation theory with r²SCAN.", "The strongest bonds set the cubic forces' share, which says little of a loosely held atom.", "The carriers' medians are weighted by the heat that each mode carries, and that of the free path needn't be the product of the other two. These medians follow whichever modes still carry the heat, so more scattering can raise them.", "Branches are counted from the lowest at each wavevector.", "The phonons' mesh has 273 wavevectors, and a listed mode's share of the heat is that of all its equivalent wavevectors together. The modes nearest Γ also stand for the longer waves that the mesh misses, so their shares, and those of the lowest frequencies, depend on the mesh.", "Tunnelling between branches is in the conductivity, and is left out of the shares of the heat and of the medians.", "Wavevectors q are in the reciprocal axes of the conventional cell.", "The remaining notes are on the crystal's structure and ground state.", "The gap in r²SCAN is typically 20 to 30% too narrow, by our tests."], "caution": "Some of these results are doubtful; see the notes after them.", "structure": {"cell": {"a": 8.061, "b": 4.034, "c": 13.656}, "sites": [["La", "4c", 0.0942, 0.25, 0.1692], ["In", "4c", 0.3387, 0.25, 0.9414], ["S", "4c", 0.1824, 0.25, 0.783], ["S", "4c", 0.3491, 0.25, 0.5118], ["S", "4c", 0.4756, 0.25, 0.1151]], "relaxed_in": "r²SCAN", "starting_structure": "a calculated one from the Open Quantum Materials Database"}, "values": {"conductivity_W_per_m_K": 1.0, "conductivity_by_axis_W_per_m_K": {"a": 0.89, "b": 1.1, "c": 0.95}, "isotopically_pure_conductivity_W_per_m_K": 1.0, "conductivity_in_100_nm_grains_W_per_m_K": 0.91, "conductivity_by_axis_within_one_100_nm_grain_W_per_m_K": {"a": 0.81, "b": 1.1, "c": 0.88}, "frequency_below_which_heat_is_carried_in_100_nm_grains_cm-1": {"50%": 52, "90%": 153}, "percent_of_heat_by_the_lowest_three_branches_in_100_nm_grains": 46, "lattice_thermal_diffusivity_mm2_per_s": 0.55, "isochoric_heat_capacity_MJ_per_m3_K": 1.83, "heat_carriers": {"median_free_path_nm": 7.5, "median_speed_km_per_s": 2.4, "median_lifetime_ps": 2.9, "percent_of_heat_capacity_that_carries_half_the_heat": 0.88}, "frequency_below_which_heat_is_carried_cm-1": {"50%": 50, "90%": 141}, "percent_of_heat_by_frequency_cm-1": {"0 to 25": 15, "25 to 50": 32, "50 to 75": 23, "75 to 100": 12, "100 to 125": 5, "125 to 150": 5, "150 to 175": 1, "175 to 200": 2, "200 to 225": 2, "over 225": 4}, "percent_of_heat_by_branch": {"1": 18, "2": 19, "3": 14, "4": 4, "5": 11, "6": 2, "7 to 60": 32}, "modes_that_carry_the_most_heat": [{"branch": 3, "at": "q = (1/7, 0, 0)", "equivalent_wavevectors": 2, "frequency_cm-1": 27, "speed_km_per_s": 4.5, "lifetime_ps": 12, "percent_of_heat": 3.7}, {"branch": 3, "at": "q = (0, 1/13, 0)", "equivalent_wavevectors": 2, "frequency_cm-1": 32, "speed_km_per_s": 4.8, "lifetime_ps": 9.3, "percent_of_heat": 3.6}, {"branch": 5, "at": "q = (0, 1/13, 1/3)", "equivalent_wavevectors": 4, "frequency_cm-1": 53, "speed_km_per_s": 4.6, "lifetime_ps": 4.7, "percent_of_heat": 3.5}, {"branch": 5, "at": "q = (1/7, 1/13, 1/3)", "equivalent_wavevectors": 8, "frequency_cm-1": 59, "speed_km_per_s": 4.3, "lifetime_ps": 2.7, "percent_of_heat": 3.0}, {"branch": 5, "at": "q = (1/7, 0, 1/3)", "equivalent_wavevectors": 4, "frequency_cm-1": 50, "speed_km_per_s": 4.2, "lifetime_ps": 4.5, "percent_of_heat": 2.9}, {"branch": 2, "at": "q = (0, 1/13, 0)", "equivalent_wavevectors": 2, "frequency_cm-1": 19, "speed_km_per_s": 2.8, "lifetime_ps": 20, "percent_of_heat": 2.7}, {"branch": 3, "at": "q = (1/7, 1/13, 0)", "equivalent_wavevectors": 4, "frequency_cm-1": 42, "speed_km_per_s": 4.7, "lifetime_ps": 4.0, "percent_of_heat": 2.5}, {"branch": 2, "at": "q = (0, 0, 1/3)", "equivalent_wavevectors": 2, "frequency_cm-1": 23, "speed_km_per_s": 2.7, "lifetime_ps": 12, "percent_of_heat": 2.1}], "heat_capacity_weighted_anharmonic_linewidth_percent_of_frequency": 7.2, "cubic_forces_at_classical_thermal_displacements_percent_of_harmonic": 25, "four_phonon_percent_of_heat_carrying_phonons_scattering": 10, "tunnelling_percent_of_conductivity": 32}, "ground_state": {"method": "r²SCAN", "program": "dft", "energy_above_hull_meV_per_atom": 20, "magnetic_order": "none"}, "notes_on_the_results": {"notes": ["The conductivity would be 8% higher without four-phonon scattering, and unchanged in the relaxation-time approximation.", "Our own correction for the longest sound waves, which phono3py's mesh samples poorly, gives 10% of the conductivity.", "The grains' walls are taken to scatter every phonon. The conductivity in grains includes 0.32 W/(m K) of tunnelling, which was calculated again with the walls' scattering added to the modes' widths. The values by axis within one grain include tunnelling.", "Tunnelling isn't calculated again for the mean values without four-phonon scattering and with one isotope of each element, but is held at 0.32 W/(m K).", "By the fitted force constants, the lowest optical mode at Γ is 55 cm⁻¹, with 69% of its kinetic energy on La, 20% on In and 12% on S; and the lowest mode of the waves that double the cell, at q = (0, 0, 1/2), is 31 cm⁻¹, moving the atoms mostly along a, with 44% of its kinetic energy on La, 31% on In and 25% on S. Under 40 cm⁻¹ the fit can be off by tens of cm⁻¹, and can hide a weak instability. A mode can be low because its atoms are heavy, so these shares needn't show which atom is held most loosely.", "At 600 K its phonons are strongly damped. Heat then also shifts their frequencies, which is left out, and can change the value by a third or more.", "A separate calculation of its harmonic spectrum, by frozen waves, found no imaginary mode at its own wavevectors."]}, "run_times": {"this_property": ["Drawing of randomly displaced supercells: 1 s on 4 vCPUs (AMD EPYC).", "r²SCAN single point, 74 runs: from 13 s (60 atoms, 8 k-points) to 71 s (100 atoms, 12 k-points) on 16 vCPUs (AMD EPYC), summing to 27 min.", "r²SCAN DFPT permittivity and Born charges with their ground state (20 atoms, 36 k-points, further k-points of its own for the field's response): 46 s on 16 vCPUs (AMD EPYC).", "phono3py and FourPhonon, phonon Boltzmann transport with three-phonon scattering and randomly sampled four-phonon processes, after a fit of force constants to given forces (20 atoms, 273 three-phonon q-points): 5.5 min on 16 vCPUs (AMD EPYC).", "Together these used 9.0 vCPU-hours."]}}